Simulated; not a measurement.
{"formula": "Pa(BH4)3", "space_group": "Fm-3c", "property": "Bader charges", "method": {"name": "r²SCAN, with Bader's analysis of the density", "program": "our DFT code", "known_error": "In our tests on over 100 crystals, our DFT code's and VASP's mean charges of an element differed by 0.01 e in the median, and by about 0.3 e at most, in perchlorates, where our DFT code's match a calculation with all the electrons."}, "notes": ["A Bader charge is not an oxidation state: in a salt it's usually smaller, and in an alloy it also counts how the atoms share the space.", "Our own script averages the atoms' charges, and gives any maximum of the density on a bond between two like atoms of a non-metal or metalloid to those atoms.", "The values leave out spin–orbit coupling.", "The remaining notes are on the crystal's structure and ground state.", "Few compounds of Pa have been made, so a missing competing phase is likelier than usual.", "A partly filled 5f shell has several states in r²SCAN, and a calculation can end in one that is up to 0.1 eV per atom above the lowest, with another gap and another ranking of the magnetic orders.", "r²SCAN puts the filled 5f levels of protactinium too high and the empty ones too low, so the real gap may be much wider than r²SCAN's.", "The ground state's two gaps alone don't show whether spin–orbit coupling has inverted the bands.", "With spin–orbit coupling a gap in r²SCAN is usually too narrow, unless the bands are inverted, so it needn't be nearer the real one than the gap without.", "r²SCAN can choose the wrong magnetic order, or give one to a crystal that really has none."], "caution": "The crystal's structure or ground state is in some doubt; see the notes after the results.", "values": {"mean_charges_e": {"Pa": 2.15, "B": 1.79, "H": -0.63}, "mean_basin_volumes_Å3": {"Pa": 20.1, "B": 3.6, "H": 9.9}}, "structure": {"cell": {"a": 11.427}, "sites": [["Pa", "8b", 0, 0, 0], ["B", "24c", 0.25, 0, 0], ["H", "96i", 0, 0.0894, 0.19]], "relaxed_in": "r²SCAN", "starting_structure": "a calculated one from the Alexandria database"}, "ground_state": {"method": "r²SCAN", "program": "our DFT code", "energy_above_hull_meV_per_atom": 26, "magnetic_order": "ferromagnetic", "kind_of_order_is_decided_in_this_method": false}, "notes_on_the_results": {"notes": ["The basins leave out 20% of the cell, where the density is under 0.001 electrons per bohr³.", "The remaining notes are on the crystal's structure and ground state.", "The ground state's moments on protactinium are the spins alone, without the orbital moments that spin–orbit coupling brings. The real moments on protactinium, and their order, may be quite different, or they may vanish.", "A distortion to a lower symmetry shifts atoms by up to 0.02 Å, which is averaged out in the structure that is given."]}, "run_times": {"this_property": ["Our DFT code, r²SCAN single point with Bader charges (64 atoms, 64 k-points, spin-polarised): 96 s on 16 vCPUs (Intel Xeon)."]}}